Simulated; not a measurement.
{"film": "NiSi2", "face": "NiSi₂(111)", "precursor": "Ni(PF3)4", "co_reactants": ["SiH2I2"], "about": "A calculated cycle of thermal atomic layer deposition (ALD), in growth on one face of the film itself, so it says nothing of nucleation on another material. Its values are calculated, and use a measurement only where they say so. The precursor and the process may never have been tried, and volatility wasn't calculated. * marks an adsorbed species, (g) a gas and (s) a solid. Formulas show which atoms are joined, and no multiple bonds.", "caveat": "In rev-vdW-DF2's tests of this slab with Cl, CO and an adatom, a finer k-mesh than the energies' moved an energy of adsorption by up to 0.02 eV (2.5%), a wider cell (where the site was the same) by 0.009 eV (1.1%), and more held layers by 0.01 eV (1.2%), where the percentages are of those energies' mean size.", "series": ["Thermal ALD on NiSi₂(111) with SiH2I2, in which the metal's precursor changes", "Thermal ALD on NiSi₂(111) from Ni(PF3)4, in which the co-reactant changes", "Thermal ALD from Ni(PF3)4 and SiH2I2, in which the film or its face changes"], "conditions": "Ni(PF3)4 at 10 Pa for 2 s, then SiH2I2 at 100 Pa for 10 s, each followed by 5 s in vacuum.", "method": {"slab": "The slab was cut from the crystal at rev-vdW-DF2's lattice (a = 5.437 Å), and is 10.9 Å thick, with its lowest 50% of atoms held and Si outermost. In rev-vdW-DF2 it had the lowest surface energy of 18 endings of 9 low-index faces that aren't polar, each in its smallest cell, at chemical potentials midway between those of the film's equilibria with its two neighbouring solids.", "dft": "Plane-wave PAW DFT in our DFT code. Each adsorbed fragment and each step was calculated alone on a slab about 11 to 14 Å wide. Learned potentials proposed poses and paths, and rev-vdW-DF2 gave the structures and the adsorbates' harmonic vibrations. r²SCAN+rVV10, optB88-vdW and RPBE are single points on those. optB88-vdW is close kin to rev-vdW-DF2, so their agreement shows little. RPBE has no dispersion, and can leave a molecule unbound on those structures, which acts as a false barrier to its landing, so its kinetics means little for bulky precursors.", "network": "The steps were listed by rule: the loss of each ligand, the scissions of small fragments, chosen transfers of H and of ligands, and the ways to volatile products. A step outside that list may be faster. A metal complex or silane that any of our cycles doses is taken only in the pose in which it lands, even where a step makes it on the face. Some have a form that is lower by 0.2 to about 2 eV, so such a step can be far too slow.", "rates": "Harmonic transition-state theory, on the adsorbates' own modes less a saddle's lowest, with those under 50 cm⁻¹ raised to that, and ideal gases with their full entropy. There's no tunnelling, and equivalent paths count once. Diffusion and a molecule's landing in its adsorbed state are assumed to have no barrier. An atom joins or leaves a solid, with no barrier, as a bare adatom. On a flat face a lone one usually lies well above the solid, so the last ligand may leave more easily at a real step or island. A metal atom can also do so with one of the face's O, as at a kink, and in a further run with one halogen. Either can give etching, which may or may not be real. Where DFT's layers of a compound film's own elements, or of Al or Zn, gather into islands, atoms also pass straight between those and the solids, which can speed etching as well as growth, though a step's values are a lone adatom's. Other atoms first have to leave theirs.", "simulation": "Our own mean-field rate equations, with 15 sites a nm² and nothing fitted to measurements, ran from the clean face for up to 100 cycles. Residues can go on building up for thousands, so even a growth that isn't marked as still changing may later fall, or stop. By-products never return, one with a metal, Si or B but no C or H leaves no faster than its vapour pressure in that functional allows (where it isn't also a reactant, and the calculated solids and 100 Pa of O2 can make it up; RPBE's is often many powers of ten above the others', and can give false etching), and the face keeps its structure. In a cycle, residues stay on top and block the face, and a solid that their chemical potentials favour is only noted. The precursor was also run by itself, on the steps that all its cycles on this face share, and once more with its metal's carbides, nitrides, oxides and phosphides free to grow and one atomic layer of the film within reach. Any carbon of its own can also become graphite, with no barrier, in a third such run, and in no other. In those three its own O, and its N except on a nitride, are crowded as its other fragments are. No other solid has a surface of its own, so the model can miss the growth of an oxide that ends a real window. The cycles ended sooner only where they repeated exactly, or were very slow to integrate. Any others are marked as still changing if their deposit varied by over 5% plus 0.005 atoms a nm² in the last 30, unless they swing. A swing's mean can depend on the time steps. The metal and each calculated compound of the film's two elements can grow, with no barrier to nucleation or to mixing, though a bare metal atom reaches a compound only through its pure solid, and one atomic layer of the earlier film can react in each cycle, or in the whole of a reactant's run by itself. Many windows rest on that depth. Si or B that nothing takes up stays adsorbed, so its dose limits itself by assumption. Bare foreign adatoms that are under 1e-20 a site name no solid, unless the face also holds islands of them, or bare carbon chains.", "crowding": "A fragment's binding weakens as in DFT's layers of it, or of one with the same two or more atoms other than H, and steeply beyond the densest, which a small cell can make too sharp for a large ligand. Any other, and NH3, is raised by the layer's spreading pressure times its van der Waals footprint, and if it's volatile by at most its binding. Any attraction in DFT's layers is left out, unless single atoms gather into islands. A gas with a calculated vapour pressure counts as volatile above 1e-4 Pa, a sharp switch that can itself start or stop the growth. Only this cycle's own layers lend their curves, so another cycle on this face may crowd the same fragment differently. A molecule that may lie on top of the layer takes almost no room, so one that evaporates slowly can pile up past a layer. A metal complex's saddle is raised as its reactants are, and any other by the mean of its two sides. There are no hydrogen bonds between unlike species, so NH3 and H2O are hindered too much. In 5678 of our rev-vdW-DF2 calculations of a fragment or a saddle in a layer of another, made after this rule was chosen, the mean rise was 0.52 eV, and 0.80 eV by this rule, whose mean error was 0.50 eV (77% of the rises' mean size). 40% of those layers were of O, CO, Cl or F, and 75% on pure metals. A full layer can jam, since a step's products need their whole size in it, which can give a false lack of growth. Growth can be very sensitive to those sizes: making one residue 7% smaller cut one cycle's a hundredfold, and giving fragments that differ only in H their own sizes, in place of one, moved some onsets by over 200 K, in several functionals alike. The model also assumes that H crowds only H, that bare metal atoms crowd only each other, that a co-reactant's own O, N, halogen, Si, B, Al or Zn species crowd only each other (but for O beside a halide or oxide precursor), and that all the rest crowd each other. In DFT's layers those groups do crowd each other. The assumption stands in for a real layer's defects and for reactions on top of it, so the groups' amounts can add up to more than a real face holds. One further run has a single group."}, "checks_against_measurements": ["This model missed our pass mark against published processes (70% of each outcome right, and temperatures within 50 K, better than guessing their median and 75% in order). So did an earlier version, whose cases guided its changes. It ran at its own doses, on flat faces, and is fitted to no case, but wasn't built blind to any. Growth counted, self-limited or not, at any temperature that the paper tried, unless one foreign solid stayed favoured. The figures are rev-vdW-DF2's. Its new cases are too few for a pass. Of 6 processes that grew the metal, it grew it in 3, but all of those are just old cases with one more dose. In 6 that grew an oxide or a nitride, it grew no metal, but nothing else either. For 7 precursors, its temperatures of decomposition were a mean 219 K from the published ones (42% of the absolute temperature; +162 K with its sign), or 120 K (23%; +40 K) if their carbon can become graphite, against 85 K for guessing their median. Many of the published ones are only upper bounds, and one is disputed. On the old cases, which are no test of the changes, it grew the metal in 19 of the 24 that did (RPBE in 4, and rev-vdW-DF2 in 2 if every adsorbate crowds every other), and wrongly in 3 of the 11 that didn't. It was off by 78 K (16%; +58 K) in 18 lowest reported temperatures of growth, against 47 K for guessing, and by 267 K (50%; +255 K) in 8 of decomposition, or 126 K (24%; +37 K) with graphite, against 86 K. Temperatures outside 50 to 650 °C count as those ends, and without graphite 9 of the 15 precursors didn't decompose below 650 °C. Most of the processes that grew the metal burn the ligands of Ru, Rh or Ir, and none confirms the model's growth from a chloride, or of a silicide or an aluminide.", "Against the tabulated enthalpies of 26 whole reactions of 12 precursors (halides, carbonyls and RuO₄), for each molecule of precursor, the mean absolute error was 1.57 eV (47% of the mean size) in rev-vdW-DF2, 1.59 (47%) in r²SCAN+rVV10, 1.94 (57%) in optB88-vdW and 1.76 (52%) in RPBE. Every one was too far uphill in every method, so the methods' spread doesn't show this error. VASP repeated three of them in all but RPBE, and was a further 0.05 to 0.36 eV uphill (2% to 13% of the error). In rev-vdW-DF2, 93 differences between them of over 0.3 eV (5.1 on average) were 15% off, and 95% had the right sign. So rev-vdW-DF2 missed our pass mark (0.5 eV and 15%). For 3 that burn two precursors' ligands, the mean absolute error was 5.53 eV (8.9% of the mean size) in rev-vdW-DF2, 4.46 (7.1%) in r²SCAN+rVV10, 5.67 (9.1%) in optB88-vdW and 4.88 (7.8%) in RPBE. So rev-vdW-DF2 missed our pass mark (the same).", "Against 15 barriers of small molecules on Ru, Rh, Ir and NiAl, derived from measurements (three are those of functionals that match molecular beams, one of them RPBE), the mean absolute error was 0.41 eV (46% of the mean size) in rev-vdW-DF2, 0.50 (55%) in r²SCAN+rVV10, 0.35 (39%) in optB88-vdW and 0.16 (18%) in RPBE. On average rev-vdW-DF2 put the 7 from the gas 0.56 eV (77%) too low, the 5 splittings on the surface 0.29 eV (31%) too low and the 3 recombinations 0.28 eV (22%) too high. In rev-vdW-DF2, 29 differences between them of over 0.2 eV (0.87 on average) were 58% off, and 86% had the right sign. So rev-vdW-DF2 missed our pass mark (0.2 eV and 25%, with differences under 50% off and 85% right in sign). RPBE met it. Trends between faces are barely tested. No measured case had a halogen, a precursor or a large ligand, or was on Mo or a silicide.", "Against 9 binding energies of H, O and small molecules on Ru, Rh and Ir, derived from measurements, the mean absolute error was 0.33 eV (29% of the mean size) in rev-vdW-DF2, 0.49 (43%) in r²SCAN+rVV10, 0.33 (29%) in optB88-vdW and 0.29 (25%) in RPBE. In rev-vdW-DF2, all of them were too strong. RPBE's error is mostly that of NH₃ and two alkanes, which it binds too weakly or not at all. In rev-vdW-DF2, 7 differences between them of over 0.2 eV (0.61 on average) were 25% off, and 100% had the right sign. So rev-vdW-DF2 missed our pass mark (0.2 eV and 25%, with differences under 50% off and 85% right in sign). Trends between faces are barely tested. No measured case had a halogen, a precursor or a large ligand, or was on Mo or a compound."], "this_network": {"fragments": 55, "steps": {"with a saddle": 55, "with no saddle on their lowest proposed path": 6, "with an estimated top": 5, "dropped, since a fragment of theirs falls apart by itself": 3}, "layers": 10}, "how_steps_are_given": "Each functional's list is the reaction energy and the barrier (electronic, in eV), and log10 of the rate constant per second at 200, 300 and 400 °C. All are for the bare face, and count from reactants that lie apart, so crowding changes them. A rate is the constant times each reactant's coverage, and a landing's is for one site at its dose's pressure. The bonds and the prefactor are rev-vdW-DF2's, and the prefactor goes with the electronic barrier at 300 °C. The lists of fastest steps rank only scissions, chosen transfers and desorption, and not additions or most other reverse steps, which may be faster.", "cycle": {"simulation": "rev-vdW-DF2's at 400 °C", "outcome": "no growth of NiSi2", "route": "A closed route for one unit of film, which doesn't run at any useful rate. It's pieced together from the commonest steps in any of that simulation's cycles, with a preference for taking up a co-reactant and for ordinary by-products.", "net": {"reaction": "Ni(PF3)4(g) + 2 SiH2I2(g) → NiSi2(s) + 4 PF3(g) + 4 HI(g)", "electronic energy, and free energy at 200, 300 and 400 °C with each gas at 1 bar, in eV": {"rev-vdW-DF2": [3.14, -0.66, -1.36, -2.05], "r²SCAN+rVV10": [4.02, 0.22, -0.48, -1.17], "optB88-vdW": [3.51, -0.29, -0.99, -1.69], "RPBE": [2.95, -0.85, -1.55, -2.25]}, "agreement": "The functionals agree on the sign at 300 °C, where they differ by up to 1.07 eV, or 98% of its mean size.", "by_other_methods": {"about": "Enthalpy at 298 K, partly from measurement. The gases and the solid's free atoms are in each method, in Gaussians, with rev-vdW-DF2's vibrations. The atoms condense by their elements' measured enthalpies of sublimation (CRC Handbook, 2000), and a compound forms from its elements in rev-vdW-DF2. It has no spin–orbit coupling, whose lowering of a heavy atom would put deposition further downhill. No rate or simulation uses it. Against the tabulated enthalpies of 12 reductions of gaseous halides and oxides by H₂, the mean absolute error was 0.46 eV (20% of the mean size) in ωB97M-V, 0.55 (23%) in ωB97M(2) and 0.35 (15%) in CCSD(T). So ωB97M-V missed our pass mark (0.5 eV and 15%). On the 26 reactions by which the slabs' methods were checked, the mean absolute error was 0.72 eV (21% of the mean size) in ωB97M-V, 0.85 (25%) in ωB97M(2) and 0.32 (9.4%) in CCSD(T). On the 3 that burn ligands, the mean absolute error was 1.68 eV (2.7% of the mean size) in ωB97M-V, 1.68 (2.7%) in ωB97M(2) and 0.32 (2.1%) in CCSD(T) (on the 1 that gave a value). No scored case had Rh or Ir. The double hybrid ωB97M(2) can break down on Ni and Co complexes: it gives 4.0 eV for Ni(CO)4 → Ni + 4 CO, over twice CCSD(T)'s 1.9. No scored case had Co.", "enthalpy_at_25_°C_eV": {"CCSD(T)": 2.82, "ωB97M-V": 2.2, "ωB97M(2)": 4.93}}}, "doses": [{"dose": "Ni(PF3)4", "sum": "Ni(PF3)4(g) + 2 Si* → NiSi2(s) + 4 PF3(g)", "steps": [{"step": "Ni(PF3)4(g) → Ni(PF3)4*", "rev-vdW-DF2": [-0.49, 0.0, 3.6, 3.5, 3.0], "r²SCAN+rVV10": [-0.58, 0.0, 3.6, 3.6, 3.5], "optB88-vdW": [-0.68, 0.0, 3.6, 3.6, 3.5], "RPBE": [0.24, 0.24, -3.7, -3.0, -2.4]}, {"step": "Ni(PF3)4* → Ni(PF3)3* + PF3*", "note": "Its top isn't a converged saddle, but is held where a learned potential's was.", "rev-vdW-DF2": [-0.12, 1.3, -0.7, 1.7, 3.4], "r²SCAN+rVV10": [0.0, 1.5, -2.8, 0.0, 1.9], "optB88-vdW": [-0.1, 1.22, 0.2, 2.5, 4.0], "RPBE": [0.61, 1.7, -4.9, -1.8, 0.4], "log10_prefactor": 13.2}, {"step": "Ni(PF3)3* → Ni(PF3)2* + PF3*", "rev-vdW-DF2": [-0.01, 0.12, 11.3, 11.5, 11.7], "r²SCAN+rVV10": [0.16, 0.16, 11.2, 11.4, 11.6], "optB88-vdW": [-0.01, 0.11, 11.4, 11.6, 11.8], "RPBE": [-0.19, 0.19, 10.6, 10.9, 11.1], "bonds_at_the_saddle": "Ni–P 2.72 Å", "log10_prefactor": 12.6}, {"step": "Ni(PF3)2* → Ni(PF3)* + PF3*", "rev-vdW-DF2": [-0.03, 0.96, 2.5, 4.3, 5.5], "r²SCAN+rVV10": [0.11, 0.94, 2.7, 4.4, 5.6], "optB88-vdW": [0.02, 1.04, 1.6, 3.6, 4.9], "RPBE": [-0.13, 1.06, 1.5, 3.4, 4.8], "bonds_at_the_saddle": "Ni–P 2.41 Å", "log10_prefactor": 12.7}, {"step": "Ni(PF3)* → Ni* + PF3*", "rev-vdW-DF2": [1.06, 1.18, 1.4, 3.5, 5.1], "r²SCAN+rVV10": [1.3, 1.42, -1.2, 1.4, 3.3], "optB88-vdW": [1.0, 1.12, 2.0, 4.1, 5.5], "RPBE": [1.09, 1.09, 2.6, 4.7, 6.1], "bonds_at_the_saddle": "Ni–P 3.63 Å", "log10_prefactor": 13.9}, {"step": "PF3* → PF3(g)", "times": "4", "rev-vdW-DF2": [0.3, 0.3, 12.9, 13.1, 13.1], "r²SCAN+rVV10": [0.34, 0.34, 12.5, 12.9, 13.1], "optB88-vdW": [0.36, 0.36, 12.3, 12.7, 13.0], "RPBE": [-0.14, 0.0, 13.0, 13.1, 13.1], "log10_prefactor": 15.8}, {"step": "Ni* → Ni(s)", "reaction_energy_eV": {"rev-vdW-DF2": 0.28, "r²SCAN+rVV10": 0.28, "optB88-vdW": 0.23, "RPBE": 0.4}}, {"step": "1/2 Ni(s) + Si* → 1/2 NiSi2(s)", "times": "2", "reaction_energy_eV": {"rev-vdW-DF2": -0.59, "r²SCAN+rVV10": -0.73, "optB88-vdW": -0.47, "RPBE": -0.49}}]}, {"dose": "SiH2I2", "sum": "2 SiH2I2(g) → 4 HI(g) + 2 Si*", "steps": [{"step": "SiH2I2(g) → SiH2I2*", "times": "2", "rev-vdW-DF2": [-0.54, 0.0, 4.7, 4.6, 4.6], "r²SCAN+rVV10": [-0.54, 0.0, 4.7, 4.6, 4.6], "optB88-vdW": [-0.65, 0.0, 4.7, 4.6, 4.6], "RPBE": [0.25, 0.25, -2.5, -1.7, -1.2]}, {"step": "SiH2I2* → SiH2I* + I*", "times": "2", "rev-vdW-DF2": [-1.08, 0.24, 10.2, 10.7, 10.9], "r²SCAN+rVV10": [-1.23, 0.31, 9.5, 10.0, 10.4], "optB88-vdW": [-1.07, 0.26, 10.0, 10.4, 10.8], "RPBE": [-0.99, 0.41, 8.4, 9.1, 9.6], "bonds_at_the_saddle": "I–Si 2.54 Å", "log10_prefactor": 12.8}, {"step": "SiH2I* → SiH2* + I*", "times": "2", "note": "Its lowest proposed path had no saddle. Any further barrier is the height of a pose on that path over the lowest one.", "rev-vdW-DF2": [-0.14, 0.41, 8.0, 8.7, 9.2], "r²SCAN+rVV10": [-0.19, 0.52, 6.8, 7.7, 8.4], "optB88-vdW": [-0.07, 0.48, 7.3, 8.1, 8.7], "RPBE": [-0.06, 0.58, 6.1, 7.2, 7.9], "log10_prefactor": 12.3}, {"step": "SiH2* → SiH* + H*", "times": "2", "rev-vdW-DF2": [-0.1, 0.39, 9.5, 10.1, 10.5], "r²SCAN+rVV10": [-0.14, 0.42, 9.1, 9.8, 10.3], "optB88-vdW": [-0.12, 0.42, 9.2, 9.9, 10.3], "RPBE": [-0.13, 0.37, 9.7, 10.3, 10.7], "bonds_at_the_saddle": "Si–H 1.98 Å", "log10_prefactor": 13.5}, {"step": "SiH* + I* → SiHI*", "times": "2", "note": "Its lowest proposed path had no saddle. Any further barrier is the height of a pose on that path over the lowest one.", "rev-vdW-DF2": [0.34, 0.34, 9.1, 9.8, 10.4], "r²SCAN+rVV10": [0.36, 0.36, 8.9, 9.7, 10.2], "optB88-vdW": [0.37, 0.37, 8.8, 9.6, 10.2], "RPBE": [0.31, 0.31, 9.4, 10.1, 10.6], "log10_prefactor": 12.8}, {"step": "SiHI* → SiI* + H*", "times": "2", "rev-vdW-DF2": [-0.21, 0.3, 10.4, 10.9, 11.2], "r²SCAN+rVV10": [-0.22, 0.33, 10.2, 10.7, 11.0], "optB88-vdW": [-0.23, 0.33, 10.2, 10.7, 11.0], "RPBE": [-0.18, 0.23, 11.2, 11.5, 11.8], "bonds_at_the_saddle": "Si–H 1.90 Å", "log10_prefactor": 13.6}, {"step": "SiI* + H* → HI* + Si*", "times": "4", "rev-vdW-DF2": [0.98, 0.98, 2.9, 4.6, 5.8], "r²SCAN+rVV10": [1.2, 1.22, 0.4, 2.5, 4.0], "optB88-vdW": [0.97, 0.97, 3.2, 4.8, 6.0], "RPBE": [0.85, 0.9, 3.7, 5.3, 6.4], "bonds_at_the_saddle": "Si–I 3.47 Å, I–H 1.94 Å", "log10_prefactor": 13.2}, {"step": "Si* + I* → SiI*", "times": "2", "rev-vdW-DF2": [0.41, 0.72, 5.0, 6.3, 7.2], "r²SCAN+rVV10": [0.44, 0.89, 3.2, 4.9, 6.0], "optB88-vdW": [0.46, 0.76, 4.6, 6.0, 7.0], "RPBE": [0.46, 0.84, 3.7, 5.2, 6.3], "bonds_at_the_saddle": "Si–I 2.69 Å", "log10_prefactor": 12.7}, {"step": "HI* → HI(g)", "times": "4", "rev-vdW-DF2": [0.28, 0.28, 12.0, 12.3, 12.6], "r²SCAN+rVV10": [0.27, 0.27, 12.1, 12.4, 12.7], "optB88-vdW": [0.32, 0.32, 11.5, 12.0, 12.3], "RPBE": [-0.07, 0.0, 13.0, 13.1, 13.1], "log10_prefactor": 14.8}]}]}, "competing_reactions": {"fastest_steps_of_each_reactant_and_ligand": {"Ni(PF3)4*": [{"step": "Ni(PF3)4* → Ni(PF3)4(g)", "rev-vdW-DF2": [0.49, 0.49, 12.5, 13.1, 13.1], "r²SCAN+rVV10": [0.58, 0.58, 11.6, 12.4, 13.0], "optB88-vdW": [0.68, 0.68, 10.4, 11.5, 12.2], "RPBE": [-0.24, 0.0, 13.0, 13.1, 13.1], "log10_prefactor": 17.4}, {"step": "Ni(PF3)4* → Ni(PF3)3* + PF3*", "values": "as above"}], "SiH2I2*": [{"step": "SiH2I2* → SiH2I2(g)", "rev-vdW-DF2": [0.54, 0.54, 11.7, 12.5, 13.0], "r²SCAN+rVV10": [0.54, 0.54, 11.6, 12.5, 13.0], "optB88-vdW": [0.65, 0.65, 10.5, 11.5, 12.2], "RPBE": [-0.25, 0.0, 13.0, 13.1, 13.1], "log10_prefactor": 17.2}, {"step": "SiH2I2* → SiH2I* + I*", "values": "as above"}, {"step": "SiH2I2* → SiHI2* + H*", "rev-vdW-DF2": [-0.88, 7.0, 8.0, 8.8], "r²SCAN+rVV10": [-1.07, 0.77, 5.9, 7.1, 8.0], "optB88-vdW": [-0.87, 0.71, 6.5, 7.7, 8.5], "RPBE": [-0.78, 0.76, 6.1, 7.3, 8.2], "bonds_at_the_saddle": "Si–H 1.99 Å", "log10_prefactor": 13.9}], "PF3*": [{"step": "PF3* → PF3(g)", "values": "as above"}, {"step": "PF3* → PF2* + F*", "rev-vdW-DF2": [-0.93, 0.73, 4.8, 6.1, 7.1], "r²SCAN+rVV10": [-1.08, 0.81, 3.9, 5.4, 6.5], "optB88-vdW": [-0.98, 0.77, 4.4, 5.8, 6.8], "RPBE": [-0.94, 0.86, 3.4, 4.9, 6.1], "bonds_at_the_saddle": "P–F 1.94 Å", "log10_prefactor": 12.5}]}, "the_precursor_alone": {"about": "One dose and purge of the precursor on the clean face at 400 °C, in rev-vdW-DF2's simulation.", "gases_given_off_less_taken_up_per_nm2": {}, "left_on_each_nm2": {"Si*": 1.6}}, "by_thermodynamics": {"about": "Each reactant's most favourable overall reaction by itself or with the film, whatever its rate, among the calculated solids and this network's gases, by rev-vdW-DF2's free energy at 300 °C.", "Ni(PF3)4": {"reaction": "8 NiSi2(s) + Ni(PF3)4(g) → 9 NiSi(s) + 4 SiP(s) + 3 SiF4(g)", "electronic energy, and free energy at 200, 300 and 400 °C with each gas at 1 bar, in eV": {"rev-vdW-DF2": [-10.32, -11.58, -11.81, -12.04], "r²SCAN+rVV10": [-9.83, -11.09, -11.32, -11.55], "optB88-vdW": [-11.24, -12.51, -12.74, -12.97], "RPBE": [-9.81, -11.08, -11.31, -11.54]}, "agreement": "The functionals agree on the sign at 300 °C, where they differ by up to 1.43 eV, or 12% of its mean size."}, "SiH2I2": {"reaction": "SiH2I2(g) → 1/2 Si(s) + 1/2 SiI4(g) + H2(g)", "electronic energy, and free energy at 200, 300 and 400 °C with each gas at 1 bar, in eV": {"rev-vdW-DF2": [-0.11, -0.29, -0.32, -0.35], "r²SCAN+rVV10": [-0.06, -0.24, -0.27, -0.3], "optB88-vdW": [-0.1, -0.27, -0.3, -0.34], "RPBE": [0.06, -0.11, -0.14, -0.17]}, "agreement": "The functionals agree on the sign at 300 °C, where they differ by up to 0.18 eV, or 70% of its mean size."}}, "decomposition_in_the_gas": {"method": "Single points in Gaussian bases in our DFT code, on PBE0-D3(BJ) structures, for the single steps that a search with the learned potential OrbMol-v2 found likeliest. Saddles have transition-state theory's rates, and bonds that break without one a ceiling, from rejoining at every collision. The rates are for 10 Pa of the vapour in 100 Pa of N2, and are forward ones alone, so less is lost where the products rejoin. Surfaces, chains and routes of several steps aren't counted, and can be far faster. Against 5 measured rates of silanes' and aluminium alkyls' eliminations at high pressure, the rates were off by a mean factor of 18.1 in ωB97M-V, 19.8 in PBE0-D3(BJ) and 86.0 in r²SCAN-D4. As free-energy barriers, in ωB97M-V, 8 differences between them of over 0.2 eV (0.68 on average) were 29% off, and 100% had the right sign. So ωB97M-V missed our pass mark (tenfold, with differences under 50% off and 85% right in sign). No transition metal's rate was checked, nor the slowing at low pressure. These rates aren't in the simulation.", "Ni(PF3)4": {"fastest_at_400_°C": "Ni(PF3)4 → Ni(PF3)3 + PF3", "log10 of a ceiling on the calculated channels' forward rate per second at 200, 300 and 400 °C": {"ωB97M-V": [4.4, 6.3, 6.7], "PBE0-D3(BJ)": [3.4, 6.0, 6.6], "r²SCAN-D4": [0.8, 4.1, 6.1], "ωB97M(2)": [-0.8, 2.8, 5.3], "CCSD(T)": [2.4, 5.4, 6.5]}}, "SiH2I2": {"fastest_at_400_°C": "SiH2I2 → SiHI + HI", "log10 of the calculated channels' forward rate per second at 200, 300 and 400 °C": {"ωB97M-V": [-13.2, -8.7, -5.7], "PBE0-D3(BJ)": [-14.2, -9.5, -6.2], "r²SCAN-D4": [-14.1, -9.3, -6.1], "ωB97M(2)": [-13.8, -9.3, -6.1], "CCSD(T)": [-13.5, -9.0, -5.8]}}}}, "simulated_growth": {"about": "Simulated every 25 °C. Growth is the metal's atoms a nm² in the last cycle, and counts from 0.15. It's unlimited, as in chemical vapour deposition, if it's over 30 or if a dose of the precursor by itself still deposits over a quarter as much after 200 to 1,900 s of it, on the shared steps, which lack any traps or routes that this cycle's add. That deposit may then still be changing, by tenfold or more. What one reactant deposits otherwise is named at about that share, and etching is a net loss of the metal. Such rates assume an endless supply of gas. Self-limited growth needn't be saturated, since the cycle may clear the residues that stop a reactant by itself. A window is where growth is self-limited, the metal's share of the deposit is within 9 at.% of the film's, the precursor doesn't go on depositing with its residues, and no foreign solid is named. One is named only if it's favoured at the end of every dose (in unlimited growth, of the precursor's), among the elements and the incomplete set of compounds, nearly all binary, that were calculated. The face also has to hold over one atom a nm² of each of its foreign elements, even if only in whole ligands, so a solid may be favoured within a window too. Of several, the one that gains most for each of its atoms is named, though another may be more stable. All four functionals put every checked deposition from a halide, a carbonyl or RuO4 too far uphill, by about half of its enthalpy's mean size, so a lack of growth, or etching, may be false even where they agree.", "rev-vdW-DF2": {"outcomes": {"50 to 650 °C": "no growth of NiSi2"}, "°C": [100, 150, 200, 250, 300, 350, 400], "Ni in a cycle": [0, 0, 0, 0, 0, 0, 0], "Si in a cycle": [0, 0, 0, 0, 0, 0, 0], "Ni from the precursor alone": [0, 0, 0, 0, 0, 0, 0], "at_400_°C_where_the_cycles_give_no_growth": {"left_on_each_nm2": {"Si*": 16}, "most_limiting_step": "Ni(PF3)4* → Ni(PF3)3* + PF3*, in the dose and purge of Ni(PF3)4. Its barrier on the bare face is 1.30 eV. Made ten times faster both ways, it raises the growth a few cycles later from 5.6e-06 to 5.6e-05, the most of 18 tried that pile up no residue. Over the last 20 of 200 more cycles the mean growth is 5.6e-05 with that haste, and 5.6e-06 without."}}, "r²SCAN+rVV10": {"outcomes": {"50 to 650 °C": "no growth of NiSi2"}, "°C": [100, 150, 200, 250, 300, 350, 400], "Ni in a cycle": [0, 0, 0, 0, 0, 0, 0], "Si in a cycle": [0, 0, 0, 0, 0, 0, 0], "Ni from the precursor alone": [0, 0, 0, 0, 0, 0, 0], "at_400_°C_where_the_cycles_give_no_growth": {"left_on_each_nm2": {"Si*": 16}, "most_limiting_step": "Ni(PF3)4* → Ni(PF3)3* + PF3*, in the dose and purge of Ni(PF3)4. Its barrier on the bare face is 1.50 eV. Made ten times faster both ways, it raises the growth a few cycles later from 8.2e-07 to 8.2e-06, the most of 17 tried that pile up no residue. Over the last 20 of 200 more cycles the mean growth is 8.2e-06 with that haste, and 8.2e-07 without."}}, "optB88-vdW": {"outcomes": {"50 to 650 °C": "no growth of NiSi2"}, "°C": [100, 150, 200, 250, 300, 350, 400], "Ni in a cycle": [0, 0, 0, 0, 0, 0, 0], "Si in a cycle": [0, 0, 0, 0, 0, 0, 0], "Ni from the precursor alone": [0, 0, 0, 0, 0, 0, 0], "at_400_°C_where_the_cycles_give_no_growth": {"left_on_each_nm2": {"Si*": 16}, "most_limiting_step": "Ni(PF3)4* → Ni(PF3)3* + PF3*, in the dose and purge of Ni(PF3)4. Its barrier on the bare face is 1.22 eV. Made ten times faster both ways, it raises the growth a few cycles later from 0.00069 to 0.0069, the most of 18 tried that pile up no residue. Over the last 20 of 200 more cycles the mean growth is 0.0069 with that haste, and 0.00069 without."}}, "RPBE": {"outcomes": {"50 to 650 °C": "no growth of NiSi2"}, "°C": [100, 150, 200, 250, 300, 350, 400], "Ni in a cycle": [0, 0, 0, 0, 0, 0, 0], "Si in a cycle": [0, 0, 0, 0, 0, 0, 0], "Ni from the precursor alone": [0, 0, 0, 0, 0, 0, 0], "at_400_°C_where_the_cycles_give_no_growth": {"left_on_each_nm2": {"Si*": 1.5}, "most_limiting_step": "SiH2I2* → SiH2I* + I*, in the dose and purge of SiH2I2. Its barrier on the bare face is 0.41 eV. Made ten times faster both ways, it raises the growth a few cycles later from 8.6e-08 to 4.1e-07, the most of 15 tried that pile up no residue. Over the last 20 of 200 more cycles the mean growth is 4.8e-07 with that haste, and 9e-08 without."}}, "rev-vdW-DF2, if every adsorbate crowds every other": {"50 to 650 °C": "no growth of NiSi2"}, "rev-vdW-DF2, if a metal atom can join or leave the film with one halogen, as at a kink": {"50 to 650 °C": "no growth of NiSi2"}}, "one_simulated_cycle": {"about": "Cycle 100 of rev-vdW-DF2's simulation at 400 °C, on each nm². Only the largest amounts are given.", "doses": [{"dose": "Ni(PF3)4", "gases_given_off_less_taken_up": {}, "left_after_its_purge": {"Si*": 16}, "change_in_solids": {}}, {"dose": "SiH2I2", "gases_given_off_less_taken_up": {}, "left_after_its_purge": {"Si*": 16}, "change_in_solids": {}}]}, "simulated_window_up_to_400_°C": {"rev-vdW-DF2": "none", "r²SCAN+rVV10": "none", "optB88-vdW": "none", "RPBE": "none", "agreement": "No functional has one.", "rev-vdW-DF2, if every adsorbate crowds every other": "none", "rev-vdW-DF2, if a metal atom can join or leave the film with one halogen, as at a kink": "none"}}